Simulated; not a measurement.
{"formula": "CdAlSbS", "space_group": "R3m", "property": "point defect", "of": {"defect": "F on S's site"}, "method": {"name": "HSE06 supercell at one k-point, with the atoms held where r²SCAN+rVV10 left them after a search in PBEsol, and corrected for its size", "program": "VASP 6.6.1, with our DFT code for the band gap and the permittivities, and pydefect 0.10.1 for the correction"}, "notes": ["Charges from +1 to −1 were calculated, in a supercell of 48 atoms whose images lie 11.2 Å apart. There, at one mean-value k-point, away from Γ, VASP relaxed twelve defect structures with PBEsol, and then, with r²SCAN+rVV10, the best at each charge that the defect held. A relaxation stops, often at its first step in the second functional, once it is predicted to gain under 4 meV more in the first or 8 meV in the second, and that gain is counted. One that runs out of steps may have up to 50 meV left. The size correction (after Kumagai and Oba) uses a static permittivity of 10.4 to 10.7 by axis.", "Only the nearest neighbours are listed, so longer bonds may be left out.", "The remaining notes are on the crystal's structure and ground state.", "Without spin–orbit coupling, a narrow gap in r²SCAN+rVV10 of a compound of Sb, Te, Hg or Tl can be too wide as well as too narrow.", "With spin–orbit coupling a gap in r²SCAN+rVV10 is usually too narrow, so it needn't be nearer the real one than the gap without."], "caution": "Some of these results are doubtful; see the notes after them.", "values": {"host_band_gap_eV": 1.05, "stable_charges": [1, -1], "further_charges_may_be_stable": true, "transition_levels": [{"charges": "+1/-1", "above_valence_band_eV": 0.99, "below_conduction_band_eV": 0.05}]}, "structure": {"cell": {"a": 4.267, "c": 20.548}, "sites": [["Cd", "3a", 0, 0, 0], ["Al", "3a", 0, 0, 0.4883], ["Sb", "3a", 0, 0, 0.8657], ["S", "3a", 0, 0, 0.3769]], "relaxed_in": "r²SCAN+rVV10", "starting_structure": "a calculated one, made by putting other elements into a structure from the Materials Project or the Crystallography Open Database and relaxing it with the learned potential PET-OMat"}, "ground_state": {"method": "r²SCAN+rVV10", "program": "our DFT code", "energy_above_hull_meV_per_atom": 36, "magnetic_order": "none"}, "notes_on_the_results": {"notes": ["VASP then ran HSE06 on two of the defect's structures and on the perfect cell, with the atoms held. Those are the states that were stable in r²SCAN or might become so, and the hybrid hasn't tested any other charge. The valence-band top is the perfect cell's highest level, moved by r²SCAN's step from its k-point to the true top, and the gap of 1.0 eV is HSE06's by our DFT code. These values leave out spin–orbit coupling, which narrows the ground state's gap by 0.20 eV.", "As the Fermi level rises through the gap, the defect's charge goes from +1 to −1. (+1/−1) lies 0.99 eV above the valence-band top and 0.05 eV below the conduction-band bottom. It takes more than one electron at once, but there the charge 0 lies 0.03 eV higher by a hydrogen-like estimate, so near that a negative U isn't shown.", "Counting from the valence-band top, the study from r²SCAN+rVV10's energies, in the same gap, has (+1/−1) at 0.76 eV.", "At a charge of +1, it has 1 Al at 1.74 Å and 1 Cd at 2.66 Å, where S had 1 Al at 2.29 Å and 3 Cd at 2.62 Å (of which 2 Cd are now 3.51 to 3.55 Å away), and lies 0.6 Å off the site. At a charge of −1, it has 1 Al at 1.75 Å and 1 Cd at 2.35 Å, where S had 1 Al at 2.29 Å and 3 Cd at 2.62 Å (of which 2 Cd are now 3.02 to 3.16 Å away), and lies 1.2 Å off the site, and one Cd atom has moved 0.9 Å towards the defect's site.", "The level (+1/−1) lies so near the conduction-band bottom that the charge −1 may not be stable."], "on_the_method": {"known_error": "Twenty donors' levels were 0.13 eV from measured ones on average, but the eight deeper than 0.1 eV were 0.3 off and the worst 1.2."}}, "run_times": {"this_property": ["Our DFT code, r²SCAN single point, 2 runs (4 atoms): 5 s (108 k-points) and 8 s (392 k-points) on 4 vCPUs.", "Our DFT code, r²SCAN single point with band energies, 4 runs (4 atoms, 242 k-points): from 4 s (bands at 12 k-points) to 12 s (bands at 150 k-points) on 4 vCPUs, summing to 28 s.", "Our DFT code, HSE06 single point with band energies (4 atoms, 196 k-points, bands at 1 k-point): 20 s on 16 vCPUs (AMD EPYC 9R45).", "Our DFT code, r²SCAN single point with band energies (4 atoms, 196 k-points, bands at 4 k-points): 3 s on 4 vCPUs (Intel Xeon 6975P-C).", "Our DFT code, r²SCAN DFPT Γ-point phonons, permittivity and Born charges with their ground state (4 atoms, 392 k-points, further k-points of its own for the field's response): 3.9 min on 4 vCPUs (Intel Xeon Platinum 8259CL).", "pydefect, finite-size charge corrections, 13 runs: 2 to 4 s each on 4 vCPUs (AMD EPYC), summing to 39 s.", "Its runs, timed or not, include those on the perfect crystal, and the semilocal search for the defect's structures."]}}